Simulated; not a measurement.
{"formula": "YMnAl4", "space_group": "Pmma", "property": "relaxed structure and formation energy", "method": {"name": "r²SCAN", "program": "dft", "known_error": "On magnetic metals in our tests, it missed measured formation enthalpies by 0.08 eV per atom and volumes by 2% on average. Its competing phases and elements may have used any of our builds. Put on one zero, their energies agreed within 0.13 meV per atom in nine of ten, but about one magnetic run in fifty ended in another state."}, "notes": ["A learned potential took the relaxation's first steps, and DFT finished it. No distortion of lower symmetry was looked for, except any that an order of spins or orbitals brings, so the crystal may be unstable against one.", "The hull is built from a list of measured and predicted phases of these elements, in the same method. Most of those were relaxed by a learned potential and then loosely by DFT, which in a few left the potential's cell as it was.", "In our tests the cohesive energies of 22 transition metals missed by 0.4 eV per atom on average, and a compound carries its elements' errors in proportion.", "The states at the Fermi level are averaged over about 0.1 eV.", "A label such as Al1 counts that element's sites, in the structure's order.", "The formation energy is relative to hcp Y (ferromagnetic in r²SCAN, unlike the real metal; the moments lower that metal by about 40 meV per Y atom), antiferromagnetic δ-Mn (lower in r²SCAN than its usual form) and fcc Al.", "r²SCAN can give a metal moments that are too large, or that the real one lacks, and can choose the wrong order."], "structure": {"cell": {"a": 7.719, "b": 4.016, "c": 6.835}, "sites": [["Y", "2e", 0.25, 0, 0.3754], ["Mn", "2e", 0.25, 0, 0.8022], ["Al", "2a", 0, 0, 0], ["Al", "2f", 0.25, 0.5, 0.0399], ["Al", "4j", 0.0663, 0.5, 0.6914]], "relaxed_in": "r²SCAN", "before_relaxation": {"source": "a calculated one from the Alexandria database", "space_group": "Pmma", "cell": {"a": 7.746, "b": 4.015, "c": 6.842}, "sites": [["Y", "2e", 0.25, 0, 0.3765], ["Mn", "2e", 0.25, 0, 0.8048], ["Al", "2a", 0, 0, 0], ["Al", "2f", 0.25, 0.5, 0.0408], ["Al", "4j", 0.0675, 0.5, 0.6895]]}}, "values": {"formation_energy_eV_per_atom": -0.359, "energy_above_hull_meV_per_atom": 69, "cohesive_energy_eV_per_atom": 3.98, "band_gap_eV": 0.0, "states_at_fermi_level_per_eV_per_atom": 0.32, "unenhanced_sommerfeld_coefficient_mJ_per_K2_per_mol_of_atoms": 0.76, "density_g_per_cm3": 3.95, "volume_Å3_per_atom": 17.66, "magnetic_order": "ferromagnetic", "kind_of_order_is_decided_in_this_method": true, "net_moment_μB_per_formula_unit": 1.71, "dimensions_of_bonding": 3, "is_polar": false, "nearest_neighbours_Å": {"Mn–Al": 2.36, "Y–Mn": 2.92}, "neighbours": {"Y": "1 Mn at 2.92 Å and 12 Al at 3.05 to 3.27 Å", "Mn": "8 Al (2 at 2.36, 4 at 2.57 and 2 at 2.58 Å) and 1 Y at 2.92 Å", "Al1": "2 Mn at 2.36 Å (180° apart), 8 Al (4 at 2.80 and 4 at 2.96 Å) and 2 Y at 3.21 Å [cuboctahedron]", "Al2": "2 Mn at 2.58 Å, 8 Al (2 at 2.77, 4 at 2.80 and 2 at 3.06 Å) and 2 Y at 3.05 Å [distorted cuboctahedron]", "Al3": "2 Mn at 2.57 Å, 6 Al at 2.77 to 3.06 Å and 4 Y (2 at 3.19 and 2 at 3.27 Å)"}, "lowest_mixture_of_other_formulas": [{"formula": "YMn4Al8", "space_group": "I4/mmm", "share_of_atoms": 0.542, "formation_energy_eV_per_atom": -0.368, "structure_is_from": "the Materials Project"}, {"formula": "YAl3", "space_group": "P6_3/mmc", "share_of_atoms": 0.333, "formation_energy_eV_per_atom": -0.468, "structure_is_from": "the Materials Project"}, {"formula": "YAl2", "space_group": "Fd-3m", "share_of_atoms": 0.125, "formation_energy_eV_per_atom": -0.581, "structure_is_from": "the Materials Project"}], "energy_above_that_mixture_meV_per_atom": 69}, "notes_on_the_results": {"notes": ["Another structure of this formula, one built by analogy with a form of YNiAl₄, in space group Cmcm, lies 29 meV per atom above the crystal."]}, "run_times": {"relaxation_and_ground_state": ["The learned potential PET-OMat, first guess at the structure, which DFT may not use (12 atoms): 8 s on 4 vCPUs (AMD EPYC).", "r²SCAN single point, 2 runs (12 atoms): 10 s (224 k-points, light settings) and 12 s (54 k-points, spin-polarised) on 4 vCPUs (AMD EPYC).", "r²SCAN single point, 27 runs (spin-polarised): from 6 s (12 atoms, 250 k-points, light settings) to 21 s (24 atoms, 240 k-points) on 16 vCPUs (AMD EPYC), summing to 4.9 min.", "r²SCAN relaxation, 3 runs (spin-polarised): from 13 s (12 atoms, 200 k-points, 5 steps) to 25 s (24 atoms, 135 k-points, 6 steps) on 16 vCPUs (AMD EPYC), summing to 58 s.", "r²SCAN single point with band energies (12 atoms, 480 k-points, bands at 198 k-points, spin-polarised): 22 s on 16 vCPUs (AMD EPYC).", "Together these used 1.7 vCPU-hours."]}}